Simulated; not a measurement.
{"formula": "Mg2Si", "space_group": "Fm-3m", "property": "relaxed structure and ground state", "method": {"name": "vdW-DF2", "program": "VASP 6.6.1", "in_general": "The crystal is relaxed with density functional theory in VASP, a plane-wave PAW code, using vdW-DF2, a nonlocal van der Waals functional, with spin. DFT starts from a learned potential's guess (PET-MAD or PET-OMat) where that lies near the starting structure, and from the starting structure too where the guess goes far. A few collinear magnetic orders are tried wherever a moment survives, and the relaxation keeps the starting symmetry unless such an order lowers it. All this is at 0 K, for perfectly ordered crystals, without zero-point energy, spin–orbit coupling or a Hubbard U. VASP gives the energies, forces and stresses, and our own optimiser moves the atoms and the cell, with the stress corrected for the finite cutoff."}, "structure": {"cell": {"a": 6.408}, "sites": [["Mg", "8c", 0.25, 0.25, 0.25], ["Si", "4a", 0, 0, 0]], "relaxed_in": "vdW-DF2", "starting_structure": "a measured one from the Crystallography Open Database", "before_relaxation": {"space_group": "Fm-3m", "cell": {"a": 6.35}, "sites": [["Mg", "8c", 0.25, 0.25, 0.25], ["Si", "4a", 0, 0, 0]]}}, "values": {"volume_Å3_per_atom": 21.93, "density_g_per_cm3": 1.94, "formation_energy_eV_per_atom": -0.185, "band_gap_eV": 0.32, "least_direct_gap_eV": 1.78, "magnetic_order": "none"}, "measured": ["Measured at an unlisted temperature: a = 6.350 Å (Zeitschrift für Metallkunde 66, 605, 1975; COD 1537740). The relaxed volume is 2.8% larger."], "notes_on_the_results": {"notes": ["Relaxed Mg₂Si: space group Fm-3m, 3 atoms in the primitive cell, 21.93 Å³ per atom, 1.94 g/cm³", "Neighbours: Mg has 4 Si at 2.77 Å and 6 Mg at 3.20 Å. Si has 8 Mg at 2.77 Å [cube].", "Formation energy: −0.185 eV per atom, from hcp Mg (space group P6_3/mmc) and Si (space group Fd-3m).", "Magnetism: no moments survive from a start with parallel spins.", "Band gap (vdW-DF2): 0.32 eV, indirect, from Γ to X. The least direct gap is 1.78 eV, at L."]}, "run_times": {"this_calculation": ["VASP, vdW-DF2 single point, 2 runs (3 atoms): 10 s (4×4×4 k-mesh, spin-polarised, light settings) and 19 s (7×7×7 k-mesh) on 16 vCPUs (AMD EPYC).", "The learned potential PET-OMat, finite-difference Hessian to precondition DFT's relaxation (3 atoms): 11 s on 4 vCPUs (AMD EPYC).", "VASP, vdW-DF2 relaxation (3 atoms, 5×5×5 k-mesh, 4 steps): 50 s on 16 vCPUs (AMD EPYC).", "VASP, vdW-DF2 single point with band energies (3 atoms, 7×7×7 k-mesh, bands at 134 k-points): 38 s on 16 vCPUs (Intel Xeon).", "Together these used 32 vCPU-minutes."]}}